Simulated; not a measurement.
{"formula": "YSeF", "space_group": "Cmcm", "property": "dielectric response", "method": {"name": "r²SCAN perturbation theory, at 0 K", "program": "dft", "known_error": "In our tests against measurements, in r²SCAN, electronic permittivities of main-group and closed-shell compounds were typically 4% too high (65 crystals), and static ones under 20 were 4% off (85, mostly measured at room temperature)."}, "notes": ["The indices and the reflectance, at normal incidence, hold well below the gap and above the vibrations, and the polarisability is by Clausius and Mossotti's relation. A single permittivity is a mean over directions, and the single index and the reflectance follow from the mean electronic permittivity. The principal indices are listed lowest first, and the birefringence is their spread.", "Tensors have x along a and y in the plane of a and b, and a Born tensor is that of the atom at its site's listed position, with a row for each direction of the field.", "The listed frequencies are harmonic, at Γ and transverse, with each degenerate set given once. Stability away from Γ wasn't calculated.", "The remaining notes are on the crystal's structure and ground state.", "The gap in r²SCAN is typically 20 to 30% too narrow, by our tests."], "caution": "Some of these results are doubtful; see the notes after them.", "values": {"static_permittivity": 12.1, "electronic_permittivity": 4.7, "ionic_permittivity": 7.41, "refractive_index": 2.17, "principal_refractive_indices": [1.903, 2.084, 2.476], "birefringence": 0.572, "reflectance_below_the_gap": 0.136, "electronic_polarisability_Å3_per_formula_unit": 8.67, "static_permittivity_tensor": [[15.8, 0, 0], [0, 8.67, 0], [0, 0, 11.8]], "electronic_permittivity_tensor": [[6.13, 0, 0], [0, 3.62, 0], [0, 0, 4.34]], "born_charges_e": [{"site": "Y", "mean": 3.88, "tensor": [[4.67, 0, 0], [0, 3.3, 0], [0, 0, 3.67]]}, {"site": "Se", "mean": -2.22, "tensor": [[-3.7, 0, 0], [0, -1.15, 0], [0, 0, -1.81]]}, {"site": "F", "mean": -1.66, "tensor": [[-0.97, 0, 0], [0, -2.14, 0], [0, 0, -1.85]]}], "infrared_active_frequencies_cm-1": [110, 158, 177, 191, 306, 318], "permittivity_that_each_adds": [1.71, 0.99, 0.31, 2.93, 0.78, 0.69], "other_optical_frequencies_cm-1": [68, 98, 109, 123, 142, 206, 214, 359, 466], "highest_polar_longitudinal_frequency_cm-1": 411}, "structure": {"cell": {"a": 5.604, "b": 11.467, "c": 4.092}, "sites": [["Y", "4c", 0, 0.1457, 0.25], ["Se", "4c", 0, 0.6685, 0.25], ["F", "4c", 0, 0.9425, 0.25]], "relaxed_in": "r²SCAN", "starting_structure": "a calculated one from the Materials Project"}, "ground_state": {"method": "r²SCAN", "program": "dft", "energy_above_hull_meV_per_atom": 12, "magnetic_order": "none"}, "notes_on_the_results": {"notes": ["The k-mesh may be coarse for the vibrations. It wasn't refined further, since a small error in their forces would change the static permittivity by under 4%.", "Of the 7.41 that the ions add to the mean permittivity, 2.93 comes from the vibration at 191 cm⁻¹ (kinetic energy 51% Se and 49% Y), 1.71 from that at 110 cm⁻¹ (58% Se and 37% Y) and 0.99 from that at 158 cm⁻¹ (54% Se and 46% Y). The polar vibrations' mean frequency, weighted by what each adds and taken over inverse squares, is 161 cm⁻¹.", "The lowest optical vibration's kinetic energy is 84% F, and the highest one's 98% F.", "The structure's symmetry forbids piezoelectricity.", "The remaining notes are on the crystal's structure and ground state.", "The crystal's relaxation began in space group Pnma with 12 atoms in the primitive cell, and ended within 0.03 Å of the higher symmetry of space group Cmcm."]}, "run_times": {"this_property": ["r²SCAN DFPT Γ-point phonons, permittivity and Born charges with their ground state (6 atoms, 64 k-points, further k-points of its own for the field's response): 1.9 min on 4 vCPUs (Intel Xeon Platinum 8259CL)."]}}